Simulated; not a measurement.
{"series": "Crystals in P6/mmm with 1 Ca and 2+3 X in the primitive cell (further candidates)", "what_changes": "the element X, and at times its site or the structure's type", "about": "These values are gathered from the members' own records, and the series may have further members that aren't given here. A pair of members is compared in the methods that have both. The methods disagree on it if two put it in opposite orders, each by more than any stated margin, and it's otherwise too close to tell if one is within that margin. Signs are counted likewise. A percentage is null where the mean size is within the margin. Agreement between methods doesn't show that they're right.", "quantities": [{"quantity": "the mean ρλ at 295 K, in 1e-16 Ω m²", "methods_and_checks": ["Plane-wave PAW DFT, on perfect crystals, each at its functional's own 0 K lattice."], "members": [{"member": "CaCu5 (space group P6/mmm)", "r²SCAN": 9.67, "PBEsol": 9.31, "RPBE": 10.2, "r²SCAN with spin–orbit coupling": 9.7, "LAK": 9.58, "TASK": 9.94, "HSE06": 9.62}, {"member": "CaZn5 (space group P6/mmm)", "note": "In HSE06 the program warned of a possible lower state, with a gap or unpaired spins, though true metals can get that warning too. A search of the primitive cell found none.", "r²SCAN": 12.0, "PBEsol": 11.7, "RPBE": 12.1, "r²SCAN with spin–orbit coupling": 12.0, "LAK": 12.1, "TASK": 12.2, "HSE06": 12.0}, {"member": "CaPd5 (space group P6/mmm)", "note": "In HSE06 the program warned of a possible lower state, with a gap or unpaired spins, though true metals can get that warning too. A search of the primitive cell found one 10 meV an atom lower, with moments of up to 0.30 µB. All other HSE06 values here are of the higher state. In HSE06 the lower one's mean ρλ is 14e-16 Ω m², or 1.36 times the higher one's. Hybrids tend to overstate metals' magnetism, and no finer mesh was tried, so the real crystal may have no such state.", "r²SCAN": 9.6, "PBEsol": 9.22, "RPBE": 9.96, "r²SCAN with spin–orbit coupling": 9.82, "LAK": 9.9, "TASK": 9.83, "HSE06": 10.3}, {"member": "CaPt5 (space group P6/mmm)", "note": "In HSE06 the program warned of a possible lower state, with a gap or unpaired spins, though true metals can get that warning too. A search of the primitive cell found none.", "r²SCAN": 11.7, "PBEsol": 11.5, "RPBE": 11.9, "r²SCAN with spin–orbit coupling": 14.0, "LAK": 11.8, "TASK": 11.9, "HSE06": 11.4}], "agreement": {"margin": 0.05, "all methods": {"on_each_member's_sign": {"agree": 4, "disagree": 0}, "on_each_pair's_order": {"agree": 4, "disagree": 2}}, "PBEsol against r²SCAN": {"on_each_member's_sign": {"agree": 4, "disagree": 0}, "on_each_pair's_order": {"agree": 6, "disagree": 0}, "mean_difference": -0.31, "mean_absolute_difference_as_percent_of_the_mean_size": 2.9, "mean_absolute_difference_in_changes_between_members_as_percent_of_their_mean_size": 6.5}, "RPBE against r²SCAN": {"on_each_member's_sign": {"agree": 4, "disagree": 0}, "on_each_pair's_order": {"agree": 6, "disagree": 0}, "mean_difference": 0.298, "mean_absolute_difference_as_percent_of_the_mean_size": 2.8, "mean_absolute_difference_in_changes_between_members_as_percent_of_their_mean_size": 15.7}, "r²SCAN with spin–orbit coupling against r²SCAN": {"on_each_member's_sign": {"agree": 4, "disagree": 0}, "on_each_pair's_order": {"agree": 4, "disagree": 2}, "mean_difference": 0.638, "mean_absolute_difference_as_percent_of_the_mean_size": 5.9, "mean_absolute_difference_in_changes_between_members_as_percent_of_their_mean_size": 76.8}, "LAK against r²SCAN": {"on_each_member's_sign": {"agree": 4, "disagree": 0}, "on_each_pair's_order": {"agree": 5, "disagree": 1}, "mean_difference": 0.103, "mean_absolute_difference_as_percent_of_the_mean_size": 1.4, "mean_absolute_difference_in_changes_between_members_as_percent_of_their_mean_size": 12.7}, "TASK against r²SCAN": {"on_each_member's_sign": {"agree": 4, "disagree": 0}, "on_each_pair's_order": {"agree": 6, "disagree": 0}, "mean_difference": 0.225, "mean_absolute_difference_as_percent_of_the_mean_size": 2.1, "mean_absolute_difference_in_changes_between_members_as_percent_of_their_mean_size": 2.6}, "HSE06 against r²SCAN": {"on_each_member's_sign": {"agree": 4, "disagree": 0}, "on_each_pair's_order": {"agree": 5, "disagree": 1}, "mean_difference": 0.0875, "mean_absolute_difference_as_percent_of_the_mean_size": 2.4, "mean_absolute_difference_in_changes_between_members_as_percent_of_their_mean_size": 33.0}}}, {"quantity": "the bulk's mean phonon-limited resistivity at 295 K, in µΩ cm", "methods_and_checks": ["Plane-wave PAW DFT, on perfect crystals, each at its functional's own 0 K lattice. The linearised Boltzmann equation was solved with harmonic phonons and their couplings from density-functional perturbation theory. It leaves out thermal expansion, anharmonicity, defects, and scattering by other electrons or by spins. A mean resistivity is that of the mean conductivity. A mean free path is the Fermi surface's ρλ over the resistivity, unless it's weighted by the current. This method missed its lab check. At room temperature the main method differed from the measured phonon-limited resistivities of 10 compounds by a factor of 1.6 on average (7 too low). Studies of one compound can differ by 70%. It differed from 16 less certain values, most of which include defects' resistance, by a factor of 1.9 on average (15 too low)."], "members": [{"member": "CaCu5 (space group P6/mmm)", "r²SCAN": 5.57, "PBEsol": 5.13, "RPBE": 5.72}, {"member": "CaZn5 (space group P6/mmm)", "r²SCAN": 12.0, "PBEsol": 11.9, "RPBE": 15.4}, {"member": "CaPd5 (space group P6/mmm)", "r²SCAN": 19.6, "PBEsol": 17.1, "RPBE": 21.1, "r²SCAN with spin–orbit coupling": 21.0}, {"member": "CaPt5 (space group P6/mmm)", "r²SCAN": 17.5, "PBEsol": 16.4, "RPBE": 19.0, "r²SCAN with spin–orbit coupling": 23.7}], "agreement": {"margin": 0.05, "all methods": {"on_each_member's_sign": {"agree": 4, "disagree": 0}, "on_each_pair's_order": {"agree": 5, "disagree": 1}}, "PBEsol against r²SCAN": {"on_each_member's_sign": {"agree": 4, "disagree": 0}, "on_each_pair's_order": {"agree": 6, "disagree": 0}, "mean_difference": -1.04, "mean_absolute_difference_as_percent_of_the_mean_size": 7.6, "mean_absolute_difference_in_changes_between_members_as_percent_of_their_mean_size": 16.5}, "RPBE against r²SCAN": {"on_each_member's_sign": {"agree": 4, "disagree": 0}, "on_each_pair's_order": {"agree": 6, "disagree": 0}, "mean_difference": 1.64, "mean_absolute_difference_as_percent_of_the_mean_size": 12.0, "mean_absolute_difference_in_changes_between_members_as_percent_of_their_mean_size": 20.5}, "r²SCAN with spin–orbit coupling against r²SCAN": {"on_each_member's_sign": {"agree": 2, "disagree": 0}, "on_each_pair's_order": {"agree": 0, "disagree": 1}, "mean_difference": 3.8, "mean_absolute_difference_as_percent_of_the_mean_size": 20.5, "mean_absolute_difference_in_changes_between_members_as_percent_of_their_mean_size": 228.6}}}, {"quantity": "the mean resistivity of a 10 nm square line with diffuse walls at 295 K, in µΩ cm", "methods_and_checks": ["Plane-wave PAW DFT, on perfect crystals, each at its functional's own 0 K lattice. Each film or square line is a flawless single crystal at 295 K, with the bulk's bands, and with walls that are assumed to scatter every electron diffusely. Grain boundaries, liners, surface states and confinement are left out, so the narrowest widths only show that model's limit. It's solved in the relaxation-time approximation, in which each state takes the transport time of the nearest patch of the Fermi surface in the bulk's full Boltzmann solution for scattering by phonons. A mean is over 192 evenly spread orientations, as for long grains in series. This model passed its lab check on elemental metals' films. With diffuse faces the main method differed from 16 measured rises in resistivity of thin single-crystal films, of 6 elemental metals and nearly all from one laboratory, by 39% on average (12 too low), where our limit for passing is 50%, and gave about half of the one magnet's. It differed from 12 less certain values by a factor of 1.5 on average. An earlier study of this model missed a stricter limit on more films. Lines are unchecked. No compound has a firm check."], "members": [{"member": "CaCu5 (space group P6/mmm)", "r²SCAN": 16.8, "PBEsol": 15.5, "RPBE": 17.7}, {"member": "CaZn5 (space group P6/mmm)", "r²SCAN": 24.8, "PBEsol": 24.3, "RPBE": 28.3}, {"member": "CaPd5 (space group P6/mmm)", "r²SCAN": 30.7, "PBEsol": 27.6, "RPBE": 32.5, "r²SCAN with spin–orbit coupling": 32.5}, {"member": "CaPt5 (space group P6/mmm)", "r²SCAN": 30.6, "PBEsol": 29.3, "RPBE": 32.2, "r²SCAN with spin–orbit coupling": 38.9}], "agreement": {"margin": 0.2, "all methods": {"on_each_member's_sign": {"agree": 4, "disagree": 0}, "on_each_pair's_order": {"agree": 5, "disagree": 1}}, "PBEsol against r²SCAN": {"on_each_member's_sign": {"agree": 4, "disagree": 0}, "on_each_pair's_order": {"agree": 5, "disagree": 0, "too_close_to_tell": 1}, "mean_difference": -1.55, "mean_absolute_difference_as_percent_of_the_mean_size": 6.0, "mean_absolute_difference_in_changes_between_members_as_percent_of_their_mean_size": 16.4}, "RPBE against r²SCAN": {"on_each_member's_sign": {"agree": 4, "disagree": 0}, "on_each_pair's_order": {"agree": 5, "disagree": 0, "too_close_to_tell": 1}, "mean_difference": 1.95, "mean_absolute_difference_as_percent_of_the_mean_size": 7.6, "mean_absolute_difference_in_changes_between_members_as_percent_of_their_mean_size": 16.8}, "r²SCAN with spin–orbit coupling against r²SCAN": {"on_each_member's_sign": {"agree": 2, "disagree": 0}, "on_each_pair's_order": {"agree": 0, "disagree": 0, "too_close_to_tell": 1}, "mean_difference": 5.05, "mean_absolute_difference_as_percent_of_the_mean_size": 16.5, "mean_absolute_difference_in_changes_between_members_as_percent_of_their_mean_size": null}}}]}